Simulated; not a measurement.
{"formula": "Ba5(BO3)3F", "space_group": "Pnma", "property": "the gap and the moments in a hybrid functional", "method": {"name": "a hybrid functional, starting from the crystal as relaxed in r²SCAN", "program": "dft", "settings": {"hybrid": "PBE0"}, "run_in": "PBE0", "as_run": ["The DFT code calculated the crystal as relaxed in r²SCAN, with no atom moved, in PBE0, which has 25% exact exchange at every range, with the rest of exchange and correlation from PBE."], "in_general": "Bands and any moments are made self-consistent in the hybrid from the ground state's magnetic order, with atoms held and without spin–orbit coupling. The less a crystal screens, the more exact exchange it needs. In our tests against 125 nonmagnetic solids' measured gaps, HSE06 was mostly nearer where PBE0 gave under 5 eV, which averaged 0.5 too wide. PBE0 was nearer above. Beyond 6.5 eV both fell short. The DFT code gives the levels and the moments, and our own scripts find the band edges among them."}, "notes": ["The DFT code calculated the crystal as relaxed in r²SCAN, with no atom moved, in PBE0, which has 25% exact exchange at every range, with the rest of exchange and correlation from PBE."], "values": {"band_gap_by_PBE0_in_eV": 6.42}, "structure": {"cell": {"a": 7.634, "b": 14.835, "c": 10.304}, "sites": [["Ba", "4c", 0.2125, 0.25, 0.021], ["Ba", "8d", 0.0258, 0.6103, 0.2525], ["Ba", "8d", 0.2463, 0.1194, 0.3739], ["B", "4c", 0.2212, 0.25, 0.6145], ["B", "8d", 0.1986, 0.0403, 0.0602], ["O", "4c", 0.067, 0.25, 0.5452], ["O", "4c", 0.2194, 0.25, 0.7493], ["O", "4c", 0.3801, 0.25, 0.5507], ["O", "8d", 0.0919, 0.0892, 0.1429], ["O", "8d", 0.2211, 0.0374, 0.6048], ["O", "8d", 0.2252, 0.0681, 0.9332], ["F", "4c", 0.3958, 0.25, 0.2356]], "relaxed_in": "r²SCAN", "starting_structure": "a measured one from the Crystallography Open Database"}, "notes_on_the_results": {"notes": ["Band gap (PBE0): 6.42 eV, direct, at Γ. r²SCAN's own gap is 4.63 eV, and direct."]}, "run_times": {"this_calculation": ["PBE0 single point with band energies (72 atoms, 4 k-points, bands at 6 k-points): 90 s on 32 vCPUs (Intel Xeon)."]}}